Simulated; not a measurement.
{"formula": "Nb5Cr4Mn", "space_group": "P4/mmm", "property": "plasma frequency and Fermi velocity", "method": {"name": "r²SCAN", "program": "The DFT code and BoltzTraP2 26.3.1", "known_error": "In our tests on 28 metals, its plasma frequencies missed the measured ones by 13% in the median and were mostly too high, most of all in the magnets Fe and FeSn, at 1.7 and 2.6 times the measured."}, "notes": ["BoltzTraP2 interpolated the bands from 6045 irreducible k-points. The sums over the Fermi surface are at 300 K, without spin–orbit coupling. The plasma frequency is Drude's, unscreened. All electrons are taken to have one mean free path λ, which isn't calculated. Correlations that make electrons heavier are left out.", "These are the figures of the magnetic order that is given, and can change much with that order.", "The remaining notes are on the crystal's structure and ground state.", "r²SCAN puts the magnetic metals Cr, Fe and Co too low in energy beside many of their compounds, so one that has been made can seem unstable, most of all where that element is among its competing phases.", "r²SCAN can give a metal moments that are too large, or that the real one lacks, and can choose the wrong order."], "caution": "The crystal's structure or ground state is in some doubt; see the notes after the results.", "structure": {"cell": {"a": 3.09, "c": 15.498}, "sites": [["Nb", "1a", 0, 0, 0], ["Nb", "2g", 0, 0, 0.2014], ["Nb", "2g", 0, 0, 0.402], ["Cr", "2h", 0.5, 0.5, 0.1005], ["Cr", "2h", 0.5, 0.5, 0.3016], ["Mn", "1d", 0.5, 0.5, 0.5]], "relaxed_in": "r²SCAN", "starting_structure": "a guess, made by putting other elements into a known structure and scaling its cell"}, "values": {"plasma_frequency_eV": 5.87, "rms_fermi_velocity_1e5_m_per_s": 5.03, "resistivity_times_mean_free_path_1e-16_ohm_m2": 7.84, "lowest_plasma_frequency_eV": 5.06, "highest_plasma_frequency_eV": 6.24, "resistivity_times_mean_free_path_along_best_axis_1e-16_ohm_m2": 6.84, "resistivity_times_mean_free_path_along_worst_axis_1e-16_ohm_m2": 11.0, "spin_polarisation_of_current_percent": -23}, "ground_state": {"method": "r²SCAN", "program": "dft", "energy_above_hull_meV_per_atom": 143, "magnetic_order": "ferromagnetic", "kind_of_order_is_decided_in_this_method": false}, "notes_on_the_results": {"notes": ["The plasma frequency is 6.24 eV in the ab plane and 5.06 along c, with a root mean square of 5.87.", "The resistivity times λ is 6.84 × 10⁻¹⁶ Ω m² in the ab plane and 11.0 along c, with a harmonic mean of 7.84.", "The mean plasma frequency is 3.64 eV for the majority spin and 4.61 eV for the minority spin, which add in squares. In these sums the two spins have 0.15 and 0.63 states per eV and atom, with root-mean-square velocities of 7.11 and 4.39 × 10⁵ m/s. With one relaxation time, the current's spin polarisation is 23%, in favour of the minority spin.", "The remaining notes are on the crystal's structure and ground state.", "The magnetic order is undecided, since the lowest states are too close to rank with confidence."]}, "run_times": {"this_property": ["r²SCAN single point with band energies, 24 runs (10 atoms, 576 k-points, spin-polarised): from 15 s (bands at 63 k-points) to 42 s (bands at 605 k-points) on 16 vCPUs (AMD EPYC), summing to 12 min.", "BoltzTraP2, band interpolation and Boltzmann transport, 5 runs (10 atoms, 21 bands): from 8 s (63 irreducible k-points) to 52 s (2,240 irreducible k-points) on 4 vCPUs (AMD EPYC), summing to 97 s.", "BoltzTraP2, band interpolation and Boltzmann transport (10 atoms, 21 bands, 6,045 irreducible k-points): 3.0 min on 32 vCPUs (Intel Xeon).", "Together these used 5.0 vCPU-hours."]}}